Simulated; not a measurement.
{"formula": "K2Cu3CoF12", "space_group": "P-1", "property": "refractive index and optical absorption", "method": {"name": "r²SCAN+U by independent particles, moved to HSE06's gap, without excitons, local fields, phonons or spin–orbit coupling", "program": "dft", "known_error": "Our tests don't cover a spectrum that fails its checks."}, "notes": ["HSE06 can hold up moments and open a false gap in a compound that is really a metal, as many with one d electron or a mixed valence are.", "Coordinates of k are in the reciprocal axes of the conventional cell.", "The remaining notes are on the crystal's structure and ground state.", "r²SCAN+U can choose the wrong magnetic order, or give one to a crystal that really has none.", "With a U, an order of the d orbitals can distort a crystal far more than it really does."], "caution": "Some of these results are doubtful; see the notes after them.", "structure": {"cell": {"a": 6.474, "b": 7.093, "c": 7.121, "alpha": 61.43, "beta": 88.26, "gamma": 63.62}, "sites": [["K", "2i", 0.3968, 0.6726, 0.6901], ["Cu", "1a", 0, 0, 0], ["Cu", "1c", 0, 0.5, 0], ["Cu", "1d", 0.5, 0, 0], ["Co", "1g", 0, 0.5, 0.5], ["F", "2i", 0.0489, 0.3601, 0.3071], ["F", "2i", 0.1077, 0.156, 0.745], ["F", "2i", 0.1329, 0.7083, 0.9815], ["F", "2i", 0.2997, 0.8839, 0.1632], ["F", "2i", 0.3013, 0.437, 0.5321], ["F", "2i", 0.3542, 0.2728, 0.0325]], "relaxed_in": "r²SCAN+U (U = 2.3 eV on Co)", "starting_structure": "a calculated one from the Alexandria database"}, "values": {"refractive_index_at_589_nm": null, "onset_of_direct_absorption_at_1_per_μm_eV": null}, "ground_state": {"method": "r²SCAN+U", "program": "dft", "energy_above_hull_meV_per_atom": 7, "magnetic_order": "ferrimagnetic"}, "notes_on_the_results": {"notes": ["The unshifted direct gap is under 0.15 eV. The dipoles grow as one over that gap, and a shift doesn't shrink them, so the absorption near the edge can be far too high. So none of the figures in these notes is given as a value.", "Optical spectrum by independent particles, in the DFT code with r²SCAN+U, without excitons, local fields, phonons or spin–orbit coupling. Every transition is moved up by 1.22 eV, which makes the least direct gap 1.32 eV, as in HSE06. That is also its band gap, to within 0.02 eV.", "The transition across r²SCAN+U's least direct gap, at the zone-boundary point k = (0.5, 0.5, 0), is weak: its Kane energy 2|p|²/m is 0.15 eV, as a mean over polarisations. No transition at that point up to 3.0 eV higher has a mean Kane energy of 1 eV. But absorption is strong just above that gap, from transitions at other k-points, so this one doesn't describe the edge, which is given no Kane energy.", "Averaged over polarisations, absorption reaches 1 per μm (10⁴ cm⁻¹) at 1.32 eV, which is 0.01 eV above the band gap of 1.31 eV, and 10 per μm at 1.32 eV. At 589 nm (2.10 eV) it is 0.84 per μm.", "Some polarisation reaches 1 per μm at 1.32 eV, and at 3.01 eV all of them do, a spread of 1.69 eV. The first polarisation lies at 3° from b and the last at 37° from c, 76° apart. In between, the strongest absorption falls back to 0.58 per μm, at 2.18 eV.", "Up to 8 eV, the mean ε₂, smoothed by 0.1 eV, has peaks of 17 at 1.4 eV, 1.2 at 2.5 eV, 1.0 at 3.6 eV and 1.8 at 5.6 eV.", "With the ions held, the mean permittivity is 5.14 in the static limit, for a long-wave index of 2.27 and a birefringence of 1.552. At 589 nm the mean refractive index is 0.83 (0.02 along b, 1.62 perpendicular to the ab plane and 1.80 at 25° from a), with a birefringence of 1.777. That photon's energy lies above the direct gap, so the index there is the real part of a complex one, and can change fast with the wavelength. The mean index rises by 0.8821 from 656 to 486 nm, for an Abbe number of -0.2, which doesn't count, since the crystal absorbs at or near those wavelengths.", "Sunlight (AM1.5G) offers 35.6 mA/cm² above the band gap of 1.31 eV, of which a film 500 nm thick on a mirror, with no reflection at its front, absorbs 32.5. With only the radiative loss of a perfect absorber with that gap, the film's efficiency would be 30.2%.", "The shift exceeds the gap that it corrects, so the strength of the absorption near the edge is uncertain. In a magnet one shift for all transitions is crude, and those within an ion's own shell, which colour many such crystals, are missing.", "The remaining notes are on the crystal's structure and ground state.", "The crystal's relaxation moved far from the starting structure.", "The crystal's relaxation began in space group R-3m with 18 atoms in the primitive cell, and didn't keep that symmetry.", "The crystal has moments on Cu, which has no U, and in our tests on such compounds so narrow a gap in r²SCAN+U was typically a seventh of HSE06's."]}, "run_times": {"this_property": ["HSE06 single point with band energies (18 atoms, 36 k-points, bands at 7 k-points, spin-polarised): 1.7 min on 16 vCPUs (Intel Xeon).", "r²SCAN+U single point with independent-particle optics (18 atoms, 384 k-points, 96-point k-mesh for the optics, 148 bands, k·p interpolation between the k-points, spin-polarised): 3.6 min on 16 vCPUs (Intel Xeon).", "r²SCAN+U single point with independent-particle optics (18 atoms, 384 k-points, 1 k-point for the optics, 27 empty bands, spin-polarised): 1.9 min on 16 vCPUs (AMD EPYC).", "Together these used 1.9 vCPU-hours."]}}